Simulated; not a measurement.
{"formula": "Tl3LaSm2S6", "space_group": "C2/m", "property": "band gap", "method": {"name": "HSE06, without phonons or spin–orbit coupling, but for the values that name the coupling", "program": "our DFT code", "known_error": "In our tests on six semiconductors with 4f electrons in the core, HSE06's gap was narrower than the measured one, mostly an edge of absorption, by 0.35 eV on average and by up to 0.6."}, "notes": ["Real 4f levels can lie within the gap, and absorb light below it.", "Coordinates of k are in the reciprocal axes of the conventional cell.", "The remaining notes are on the crystal's structure and ground state.", "Sm is calculated as trivalent, with its 4f electrons held in the core, so their moment and levels are left out. Its PAW file is pslibrary's, regenerated with an added f projector that was set by agreement with VASP.", "Sm's empty 4f level may really lie below the conduction band, and narrow the gap.", "The ground state's values with spin–orbit coupling are our DFT code's without it, plus the changes that VASP finds in r²SCAN, since our DFT code can't add it with our PAW files that hold 4f electrons in the core."], "structure": {"cell": {"a": 7.17, "b": 12.415, "c": 7.79, "beta": 107.85}, "sites": [["Tl", "2a", 0, 0, 0], ["Tl", "4g", 0, 0.334, 0], ["La", "2d", 0, 0.5, 0.5], ["Sm", "4h", 0, 0.1666, 0.5], ["S", "4i", 0.2272, 0, 0.7045], ["S", "8j", 0.2395, 0.3293, 0.7065]], "relaxed_in": "r²SCAN+rVV10", "starting_structure": "a calculated one from the Alexandria database"}, "values": {"band_gap_eV": 2.32, "gap_type": "indirect", "valence_top_at": "zone-boundary point k = (0, 0, 0.5)", "conduction_bottom_at": "zone-boundary point k = (0.5, 0.5, −0.5)", "least_direct_gap_eV": 2.75, "least_direct_gap_at": "zone-boundary point k = (0, 0, 0.5)", "band_gap_with_spin_orbit_eV": 2.34, "least_direct_gap_with_spin_orbit_eV": 2.61}, "ground_state": {"method": "r²SCAN+rVV10", "program": "our DFT code", "energy_above_hull_meV_per_atom": 5, "band_gap_eV": 1.93, "band_gap_with_spin_orbit_eV": 1.94, "magnetic_order_without_4f_moments": "none"}, "notes_on_the_results": {"notes": ["The gap with spin–orbit coupling is HSE06's, plus the 0.02 eV that the coupling adds to the gap in VASP's r²SCAN on this structure. That is only an estimate. The least direct gap with it is estimated in the same way. The coupling can't be added in our DFT code, since our PAW files with 4f electrons in the core are only scalar-relativistic."]}, "run_times": {"this_property": ["Our DFT code, HSE06 single point with band energies (12 atoms, 30 k-points, bands at 6 k-points): 4.0 min on 16 vCPUs (Intel Xeon)."]}}